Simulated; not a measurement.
{"formula": "TiO2", "space_group": "I4_1/amd", "property": "relaxed structure and ground state", "method": {"name": "LAK", "program": "VASP 6.6.1", "in_general": "The crystal is relaxed with density functional theory in VASP, a plane-wave PAW code, using LAK, a meta-GGA functional, with spin. DFT starts from a learned potential's guess (PET-MAD or PET-OMat) where that lies near the starting structure, and from the starting structure too where the guess goes far. A few collinear magnetic orders are tried wherever a moment survives, and the relaxation keeps the starting symmetry unless such an order lowers it. All this is at 0 K, for perfectly ordered crystals, without zero-point energy, spin–orbit coupling, a Hubbard U or long-range dispersion forces. VASP gives the energies, forces and stresses, and our own optimiser moves the atoms and the cell, with the stress corrected for the finite cutoff."}, "values": {"volume_Å3_per_atom": 11.63, "density_g_per_cm3": 3.8, "formation_energy_eV_per_atom": -3.367, "band_gap_eV": 2.64, "least_direct_gap_eV": 2.97, "magnetic_order": "none"}, "structure": {"origin_choice": 2, "cell": {"a": 3.793, "c": 9.701}, "sites": [["Ti", "4a", 0, 0.75, 0.125], ["O", "8e", 0, 0.25, 0.0812]], "relaxed_in": "LAK", "starting_structure": "a measured one from the Crystallography Open Database", "before_relaxation": {"space_group": "I4_1/amd", "origin_choice": 2, "cell": {"a": 3.785, "c": 9.52}, "sites": [["Ti", "4a", 0, 0.75, 0.125], ["O", "8e", 0, 0.25, 0.0852]]}}, "measured": ["Measured at 298 K: a = 3.785 Å and c = 9.520 Å (Rezaee et al., CrystEngComm, 2011; COD 7206075). The relaxed volume is 2.3% larger. In the measured cell, the relaxed fractional coordinates put every atom within 0.04 Å of its measured place."], "notes_on_the_results": {"notes": ["Relaxed TiO₂: space group I4_1/amd, 6 atoms in the primitive cell, 11.63 Å³ per atom, 3.80 g/cm³", "Neighbours: Ti has 6 O (4 at 1.94 and 2 at 2.00 Å). O has 3 Ti (2 at 1.94 and 1 at 2.00 Å). The shortest Ti–Ti distance is 3.08 Å.", "Formation energy: −3.367 eV per atom, from ω-Ti (space group P6/mmm, ferrimagnetic in LAK, unlike the real metal; LAK puts this form 16 meV per atom lower than hcp Ti) and O₂ molecules.", "Magnetism: no moments survive from a start with parallel spins.", "Band gap (LAK): 2.64 eV, indirect, from a point near k = (0.43, 0.43, 0) to Γ. The least direct gap is 2.97 eV, at a point near k = (0, 0, 0.56). Here k is in the reciprocal axes of the conventional cell."]}, "run_times": {"this_calculation": ["VASP, LAK single point, 2 runs (6 atoms): 49 s (256 k-points) and 65 s (75 k-points, spin-polarised, light settings) on 4 vCPUs (Intel Xeon).", "The learned potential PET-OMat, finite-difference Hessian to precondition DFT's relaxation, 2 runs (6 atoms): 7 to 10 s each on 4 vCPUs (Intel Xeon).", "VASP, LAK relaxation, 2 runs (6 atoms, 3 steps): 75 s (75 k-points) and 2.2 min (256 k-points) on 4 vCPUs (Intel Xeon).", "VASP, LAK single point with band energies (6 atoms, 147 k-points, bands at 116 k-points): 2.4 min on 4 vCPUs (Intel Xeon).", "Together these used 32 vCPU-minutes."]}}